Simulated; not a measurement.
{"formula": "Cu2TeBr6", "space_group": "R-3", "property": "relaxed structure and formation energy", "method": {"name": "r²SCAN+rVV10", "program": "dft", "known_error": "On layered crystals in our tests, it missed measured formation enthalpies by 0.08 eV per atom and volumes by 1.9% on average. Its competing phases and elements may have used any of our builds. Put on one zero, their energies agreed within 0.13 meV per atom in nine of ten, but about one magnetic run in fifty ended in another state."}, "notes": ["A learned potential took the relaxation's first steps, and DFT finished it. No distortion of lower symmetry was looked for, except any that an order of spins or orbitals brings, so the crystal may be unstable against one.", "The values with spin–orbit coupling rest on a further run, with no atom moved. All the others leave it out.", "The hull is built from a list of measured and predicted phases of these elements, in the same method. Most of those were relaxed by a learned potential and then loosely by DFT, which in a few left the potential's cell as it was.", "In our tests the cohesive energies of 22 transition metals missed by 0.4 eV per atom on average, and a compound carries its elements' errors in proportion.", "The formation energy is relative to fcc Cu, trigonal Te and solid Br₂.", "Our list of phases has no other structure of this formula, so none was compared.", "r²SCAN binds monovalent Cu in halides too weakly against divalent Cu and the metal, by 0.3 to 0.5 eV for each Cu atom in our tests against measurement. So it makes the real CuCl, CuBr and CuI unstable, and halides with less Cu too stable.", "r²SCAN+rVV10 puts Cu's and Ag's filled d levels too high, so such a compound's gap is typically 1 to 2 eV too narrow, and can close.", "With spin–orbit coupling a gap in r²SCAN+rVV10 is usually too narrow, so it needn't be nearer the real one than the gap without."], "values": {"formation_energy_eV_per_atom": -0.358, "energy_above_hull_meV_per_atom": 39, "cohesive_energy_eV_per_atom": 2.54, "band_gap_eV": 1.41, "gap_is_direct": false, "least_direct_gap_eV": 1.43, "density_g_per_cm3": 4.89, "volume_Å3_per_atom": 27.71, "magnetic_order": "none", "formation_energy_with_spin_orbit_eV_per_atom": -0.352, "band_gap_with_spin_orbit_eV": 1.23, "least_direct_gap_with_spin_orbit_eV": 1.23, "dimensions_of_bonding": 2, "is_polar": false, "nearest_neighbours_Å": {"Cu–Br": 2.34, "Te–Br": 2.76}, "neighbours": {"Cu": "3 Br at 2.34 Å [CuBr₃ trigonal plane]", "Te": "6 Br at 2.76 Å [TeBr₆ octahedron]", "Br": "1 Cu at 2.34 Å and 1 Te at 2.76 Å (Cu–Br–Te 109°)"}, "lowest_mixture_of_other_formulas": [{"formula": "CuBr2", "space_group": "C2/m", "share_of_atoms": 0.593, "formation_energy_eV_per_atom": -0.422, "structure_is_from": "the Materials Project"}, {"formula": "TeBr4", "space_group": "C2/c", "share_of_atoms": 0.309, "formation_energy_eV_per_atom": -0.4, "structure_is_from": "the Materials Project"}, {"formula": "CuTe2Br", "space_group": "P2_1/c", "share_of_atoms": 0.099, "formation_energy_eV_per_atom": -0.239, "structure_is_from": "the Materials Project"}], "energy_above_that_mixture_meV_per_atom": 39}, "structure": {"cell": {"a": 6.763, "c": 18.889}, "sites": [["Cu", "6c", 0, 0, 0.2571], ["Te", "3a", 0, 0, 0], ["Br", "18f", 0.0154, 0.3406, 0.0841]], "relaxed_in": "r²SCAN+rVV10", "before_relaxation": {"source": "a calculated one, made by putting other elements into a structure from the Materials Project or the Crystallography Open Database and relaxing it with the learned potential PET-OMat", "space_group": "R-3", "cell": {"a": 6.934, "c": 21.053}, "sites": [["Cu", "6c", 0, 0, 0.2639], ["Te", "3a", 0, 0, 0], ["Br", "18f", 0.0006, 0.3242, 0.0781]]}}, "notes_on_the_results": {"notes": ["Through its 3 Br, Cu shares corners with 3 Te. Through its 6 Br, Te shares corners with 6 Cu.", "The strongest bonds, judged by their lengths, form layers, and the shortest contact between those is Br–Br at 3.80 Å.", "No moments survive from a start with parallel spins.", "The band gap is indirect, from the zone-boundary point k = (0, 0.5, 1) to a point near k = (0, 0, 0.63). The least direct gap lies at a point near k = (0, 0, 0.5). Here k is in the reciprocal axes of the conventional cell."]}, "run_times": {"relaxation_and_ground_state": ["r²SCAN+rVV10 single point, 2 runs (9 atoms): 6 s (3×3×3 k-mesh) and 10 s (50 k-points, spin-polarised) on 4 vCPUs (Intel Xeon).", "r²SCAN+rVV10 relaxation, 2 runs (9 atoms): 8 s (50 k-points, 7 steps) and 8 s (196 k-points, 2 steps) on 16 vCPUs (Intel Xeon).", "r²SCAN+rVV10 single point with band energies, 2 runs (9 atoms, 50 k-points): 13 s (bands at 42 k-points) and 14 s (bands at 19 k-points) on 4 vCPUs (Intel Xeon).", "r²SCAN+rVV10+SOC single point with band energies, 2 runs (9 atoms, 3×3×3 k-mesh): 4 s (bands at 9 k-points) and 9 s (with a search for the band edges over many further k-points) on 16 vCPUs.", "Together these used 11 vCPU-minutes."]}}